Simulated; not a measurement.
{"title": "P₂(g) → P₂*, on Si(001)-2×1", "sort": "adsorption of a growth species", "process": "epitaxy on Si from the vapour, or its doping, pretreatment or contamination", "equation": "P₂(g) → P₂*", "surface": "Si(001)-2×1: rows of dimers, eight to a cell. It is clean. In the equation, * marks a group on the surface.", "molecules": ["diphosphorus"], "series": [{"series": "adsorption of a growth species, as the reaction changes (crystal: Si; face: (001)-2×1; cover: none)", "what_changes": "the reaction", "here": "P₂(g) → P₂*"}, {"series": "adsorption of a growth species, as the crystal changes (reaction: P₂(g) → P₂*; face: (001)-2×1; cover: none)", "what_changes": "the crystal", "here": "Si"}, {"series": "adsorption of a growth species, as the face changes (reaction: P₂(g) → P₂*; crystal: Si; cover: none)", "what_changes": "the face", "here": "(001)-2×1"}, {"series": "adsorption of a growth species, as the top layers change (reaction: P₂(g) → P₂*; crystal: Si; face: (001)-2×1; cover: none)", "what_changes": "the top layers", "here": "the crystal's own"}], "method": {"slab": "The slab has 7 atomic layers, and was built at the bulk's r²SCAN+rVV10 lattice constants. Its lowest two layers are held, as is the underside's ending of H. The top's reconstruction and cover were chosen, and weren't tested against others. For this record DFT relaxed all but the 64 held atoms of the slab's 144 (Si₁₁₂H₃₂), in a periodic cell of 15.37 by 15.37 Å at 90° (2.36 nm²) that is 22.5 Å high.", "dft": "Plane-wave PAW DFT in our DFT code, with a cutoff of 510 eV (around which the plane waves fade out), the single k-point (0.25, 0.25), Gaussian smearing of 0.02 eV and a dipole correction. Each gas is one molecule in a box, at the same cutoff. Structures were converged on r²SCAN+rVV10's own forces, to 0.03 eV/Å unless a doubt says otherwise, by our optimiser, in which a learned potential only chooses the next point. Each energy is then a single point with a search for lower electronic states, magnetic ones included. The values in HSE06-D3(BJ), rev-vdW-DF2 and RPBE are such single points on r²SCAN+rVV10's structures, and not those methods' own minima or saddles. RPBE has no dispersion term, so can put a state that dispersion binds, as it does a large adsorbed molecule, far too high.", "search": "Where a state's sites or forms were searched, that was done with the potential PET-MAD (PET-MAD-S 1.6, learned from r²SCAN without spin), with D3(BJ) added. DFT relaxed the lowest few, and its lowest is given, passing over any that were seen to have split or swapped atoms. A lower form may exist."}, "known_errors": ["This sort of step hasn't been checked against measurements. Where 17 of our saddles' energies from the gas were set against experiments, mostly for small molecules on silicon and metals, r²SCAN+rVV10 was off by 0.38 eV on average (70% of their mean size), and too low in 16. On the same structures the error was 0.30 eV (55%) in rev-vdW-DF2, 0.28 eV (51%) in RPBE.", "On our structures, mostly of non-metals, VASP's single points repeated 133 of r²SCAN+rVV10's barriers to 0.008 eV on average (1% of their mean size), and 159 reaction energies to 0.012 eV (1%). A finer k-mesh moved such values by under 0.01 eV on average (under 1%), and by 0.17 eV at most.", "Energies are electronic ones, extrapolated to no smearing, with no zero-point, thermal or entropy terms and no spin–orbit coupling. They hold for this slab and coverage, and the slab's size wasn't varied for this case."], "values": [{"quantity": "adsorption energy", "definition": "The energy with the molecule in the lowest place that was found, less that of the surface and the molecule apart, so it's negative where it binds. No path from the gas was calculated.", "eV": {"r²SCAN+rVV10": -3.84, "HSE06-D3(BJ)": -3.89, "rev-vdW-DF2": -3.37, "RPBE": -2.85}, "agreement": "The slab's 3 methods with dispersion agree on the sign, and span 0.52 eV, or 14% of r²SCAN+rVV10's value. RPBE, without dispersion, has the same sign as r²SCAN+rVV10."}], "notes": ["HSE06-D3(BJ)'s values are less sure, since the program warned of the state “the surface” and the state “P₂ on the surface” (dispersion reference change)."], "states": {"about": "All of these are r²SCAN+rVV10's, unless a key names another method. An atom's number is its place in the cell, and a bonded neighbour is any atom within about 1.3 times the sum of the covalent radii, which at a saddle can be a mere contact. Bader's charges are left out where their basins were doubtful, and on a slab with covalent bonds between like atoms, where their signs can mislead. Löwdin's are on another scale, and are too positive by the electrons that their orbitals miss, as their mean shows. A slab's gap and edges are those of the whole thin slab at its k-points, surface states and underside included, so they aren't the material's own. Those points omit Γ, so they can overstate even the slab's gap, and serve only to compare states. Where a molecule has no bound empty level, its LUMO is a state of its box. The dipole is the whole cell's, and is positive where its positive end is on top.", "each": [{"state": "the surface", "formula": "Si₁₁₂H₃₂", "forms_relaxed_by_dft": 2, "loewdin_charges_e": {"mean of all atoms": 0.04}, "gap_eV": {"r²SCAN+rVV10": 0.59, "HSE06-D3(BJ)": 0.97}, "band_edges_from_the_vacuum_eV": {"r²SCAN+rVV10": {"highest_filled": -5.35, "lowest_empty": -4.76}, "HSE06-D3(BJ)": {"highest_filled": -5.51, "lowest_empty": -4.55}}, "dipole_e_Å": -0.33}, {"state": "P₂ in the gas", "formula": "P₂", "bonded_neighbours_Å": {"P1": "P2 1.89", "P2": "P1 1.89"}, "loewdin_charges_e": {"P1": 0.09, "P2": 0.09, "mean of all atoms": 0.09}, "homo_lumo_gap_eV": {"r²SCAN+rVV10": 4.07, "HSE06-D3(BJ)": 4.73}}, {"state": "P₂ on the surface", "formula": "Si₁₁₂P₂H₃₂", "forms_relaxed_by_dft": 4, "bonded_neighbours_Å": {"P145": "P146 2.26, Si8 2.32, Si7 2.34", "P146": "P145 2.26, Si11 2.32, Si12 2.34"}, "loewdin_charges_e": {"P145": -0.02, "P146": -0.02, "mean of all atoms": 0.04}, "gap_eV": {"r²SCAN+rVV10": 0.58, "HSE06-D3(BJ)": 0.96}, "band_edges_from_the_vacuum_eV": {"r²SCAN+rVV10": {"highest_filled": -5.32, "lowest_empty": -4.74}, "HSE06-D3(BJ)": {"highest_filled": -5.5, "lowest_empty": -4.54}}, "dipole_e_Å": -0.35, "positions_Å": "Si7 8.42 3.93 14.84; Si8 10.74 3.97 14.83; Si11 8.47 7.56 14.83; Si12 10.80 7.60 14.84; P145 9.60 4.63 16.73; P146 9.62 6.90 16.73"}]}, "run_times": ["relaxations with the learned potential PET-MAD and D3(BJ) (146 atoms): 664 s on 8 vCPUs (AMD EPYC).", "r²SCAN+rVV10 relaxation in our DFT code, with the learned potential PET-MAD choosing the steps, 6 runs (144 to 146 atoms): 53 to 134 s each on 16 vCPUs (AMD EPYC).", "r²SCAN+rVV10 single point in our DFT code, with a search for lower electronic states, 6 runs (144 to 146 atoms): 129 to 258 s each on 16 vCPUs (AMD EPYC).", "rev-vdW-DF2 single point in our DFT code, with a search for lower electronic states, 2 runs (144 to 146 atoms): 47 to 81 s each on 16 vCPUs (AMD EPYC).", "RPBE single point in our DFT code, with a search for lower electronic states, 2 runs (144 to 146 atoms): 35 to 70 s each on 16 vCPUs (AMD EPYC).", "HSE06-D3(BJ) single point in our DFT code, with a search for lower electronic states (144 atoms): 20 s on one H100.", "r²SCAN+rVV10 relaxation of a molecule in our DFT code, with the learned potential PET-MAD choosing the steps (2 atoms): 28 s on 8 vCPUs (AMD EPYC).", "r²SCAN+rVV10 single point of a molecule in our DFT code, with a search for lower electronic states (2 atoms): 30 s on 8 vCPUs (AMD EPYC).", "rev-vdW-DF2 single point of a molecule in our DFT code, with a search for lower electronic states (2 atoms): 19 s on 8 vCPUs (AMD EPYC).", "RPBE single point of a molecule in our DFT code, with a search for lower electronic states (2 atoms): 9 s on 8 vCPUs (AMD EPYC).", "HSE06-D3(BJ) single point of a molecule in our DFT code, with a search for lower electronic states (2 atoms): 15 s on 8 vCPUs (AMD EPYC).", "ωB97M-V single point of a molecule in our DFT code, with a search for lower electronic states (2 atoms): 36 s on 8 vCPUs (AMD EPYC).", "HSE06-D3(BJ) single point in our DFT code, with a search for lower electronic states (146 atoms): 19 s on one H200."]}